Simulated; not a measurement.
{"formula": "GaAs", "space_group": "F-43m", "property": "point defect", "of": {"defect": "interstitial Co"}, "method": {"name": "DD-RSH-CAM supercell at one k-point, with the atoms relaxed from where r²SCAN left them after a search in PBEsol, and corrected for its size, with r²SCAN's changes of energy in a larger supercell of 128 atoms", "program": "VASP 6.6.1, with our DFT code for the band gap and the permittivities, and pydefect 0.10.1 for the correction", "known_error": "Only four levels of V to Ni in semiconductors were checked, which were 0.5 eV from measured ones on average and up to 1.2; those tests had no larger supercell and no relaxation in the hybrid. This method failed a later check on impurities of many sorts, though it would have passed without the cases in Ge. It missed 6 of 24 measured levels, and we allowed at most a fifth. With each missed one put at a band edge, it was off by 19% of the gap on average, and a guess of mid-gap by 28%. That leaves out 82 more, which it hadn't settled or hadn't been run for. Of the 17 in hosts other than Ge it missed 3, and was off by 14%, against that guess's 25%."}, "notes": ["Where Co has a partly filled d or f shell, its levels are less sure, since its starting structures and spins come from semilocal functionals, and a hybrid too can misplace such a shell.", "Only its likeliest places were calculated, so a lower one may have been missed. Only the nearest neighbours are listed, so longer bonds may be left out."], "caution": "Some of these results are doubtful; see the notes after them.", "structure": {"cell": {"a": 5.666}, "sites": [["Ga", "4a", 0, 0, 0], ["As", "4c", 0.25, 0.25, 0.25]], "relaxed_in": "r²SCAN", "starting_structure": "a measured one from the Crystallography Open Database"}, "values": {"host_band_gap_eV": 1.53, "stable_charges": [2, 1, 0], "further_charges_may_be_stable": true, "transition_levels": [{"charges": "+2/+1", "above_valence_band_eV": 0.42, "below_conduction_band_eV": 1.11}, {"charges": "+1/0", "above_valence_band_eV": null, "below_conduction_band_eV": null}], "capture_of_a_carrier": {"charge_before": 2, "captures": "electron", "zero_phonon_line_eV": 1.11, "relaxation_energy_eV": 0.43, "mean_phonon_energy_meV": null, "huang_rhys_factor": null, "classical_barrier_to_nonradiative_capture_eV": null, "emission_peak_if_radiative_eV": 0.68, "emission_width_at_300_K_eV": 0.35}}, "ground_state": {"method": "r²SCAN", "program": "our DFT code", "energy_above_hull_meV_per_atom": 0, "magnetic_order": "none"}, "notes_on_the_results": {"notes": ["Charges from +3 to −1 were calculated, in a supercell of 54 atoms whose images lie 12.0 Å apart. There, at one mean-value k-point, away from Γ, VASP relaxed 30 defect structures with PBEsol, and then, with r²SCAN, the best at each charge that the defect held. A relaxation stops, often at its first step in the second functional, once it is predicted to gain under 4 meV more in the first or 8 meV in the second, and that gain is counted. One that runs out of steps may have up to 50 meV left. The size correction (after Kumagai and Oba) uses a static permittivity of 13.6.", "VASP then relaxed the perfect cell and six of the defect's structures in DD-RSH-CAM, on the same lattice. The perfect cell's atoms hardly moved. The valence-band top is the perfect cell's highest level, moved by r²SCAN's step from its k-point to the true top, and the gap of 1.5 eV is DD-RSH-CAM's by our DFT code. DD-RSH-CAM's share of exact exchange falls from 100% at short range to 9% at long range, which is the inverse of the crystal's electronic permittivity, and is half way between at 0.4 Å.", "With r²SCAN, VASP also relaxed the states that are stable or nearly so in a larger supercell, of 128 atoms whose images lie 16.0 Å apart, and corrected them likewise. That changed their energies by −0.01 eV at +1 and +0.01 eV at 0. DD-RSH-CAM wasn't run in that cell, and its energies at those charges are given the same changes.", "As the Fermi level rises through the gap, the defect's charge goes from +2 to +1, then 0. (+2/+1) lies 0.42 eV above the valence-band top and 1.11 eV below the conduction-band bottom. (+1/0) isn't settled: at a charge of 0, a further electron may well be held like the one before it, but this method can't show by how much. It isn't known whether the defect can turn negative.", "Counting from the valence-band top, the study from r²SCAN's energies, in HSE06's gap of 1.4 eV, has (+1/0) not settled.", "At a charge of +2, with three unpaired electrons and 94% of the atoms' spin on one Co, it has 4 As at 2.51 Å and 6 Ga at 2.94 Å. At a charge of +1, with two unpaired electrons and 98% of the atoms' spin on one Co, it has 4 Ga at 2.57 Å and 6 As at 2.82 to 2.85 Å.", "In DD-RSH-CAM some of the charge is in a band at a charge of +3 and 0, so those are left out.", "The defect's own relaxation in DD-RSH-CAM gained 0.13 eV at +2, 0.02 eV at +1 and 0.27 eV at −1.", "At a charge of +2 the defect can capture an electron from the conduction-band bottom, which frees 1.11 eV. The atoms then rearrange, by 19.0 amu^½ Å in mass-weighted distance, and give 0.43 eV to phonons, so the emission peaks at 0.68 eV. An atom moves by 1.5 Å or more, so that distance is too long if a like site lies nearer. By the forces that set off that motion, the phonons' mean energy is 13 meV, and so the Huang–Rhys factor is 33. That makes the band 0.17 eV wide at half its height in the cold, and 0.35 eV at 300 K. The two states' parabolas cross 0.27 eV up, which is the classical barrier to capture without light. Any error in DD-RSH-CAM's gap passes into these energies. One pair of parabolas doesn't describe so long a move, so the phonons' energy, the Huang–Rhys factor and the barrier can't be trusted. This isn't the light of a transition within Co's own d or f shells, which wasn't calculated. This hybrid's light wasn't checked against measurement.", "These further numbers aren't settled. A state at a charge of 0 isn't counted, since some of the charge is in a band. If it is counted, then by DD-RSH-CAM's own states, at +3, +2, +1, 0 and −1, (+1/0) lies 0.86 eV inside the conduction band. The energy of so spread an electron depends on the cell. At its one k-point, the perfect crystal's lowest empty level lies 0.98 eV above the conduction-band bottom, and the electron gains up to 0.15 eV by exchange with itself.", "The functionals r²SCAN and DD-RSH-CAM agree that this defect can turn positive (a donor level), but not on its charges: in r²SCAN it is stable at a charge of +1 and 0; in DD-RSH-CAM at +2, +1 and 0. A level counts here however deep it is, and needn't dope the crystal. Further charges may be stable in each. The defect has no settled list of charges in HSE06. No level has a value in two of them. These results aren't independent: each hybrid starts from r²SCAN's structures and spins and tries no other charge, and r²SCAN takes HSE06's band edges.", "Across a series of dopants between the atoms in this crystal, r²SCAN, HSE06 and DD-RSH-CAM mostly agree on the trend of the levels that all three give as values. Among 16 dopants, 66 pairs of those levels have the same charges and lie at least 5% of the gap apart in some functional, and all three put 65 of these pairs in the same order. That leaves out any level that one of them doesn't settle, on which they may agree less. On whether a dopant can turn positive, negative, both or neither anywhere in the gap, they agree for 18 of the 18 whose stable charges all three give.", "The remaining notes are on the crystal's structure and ground state.", "At its size, the gap in r²SCAN is typically 20 to 40% too narrow, by our tests, and can be under half the real one."]}, "run_times": {"this_property": ["Our DFT code, r²SCAN DFPT permittivity and Born charges with their ground state (2 atoms, 8×8×8 k-mesh, further k-points of its own for the field's response): 8 s on 4 vCPUs (Intel Xeon).", "Our DFT code, RPA@r²SCAN dielectric matrix at one q-point with its ground state (2 atoms, 2×2×2 k-mesh, 408 empty bands, 150 eV screening cutoff): 3 s on 4 vCPUs (Intel Xeon).", "Our DFT code, DD-RSH-CAM single point (2 atoms, 7×7×7 k-mesh): 7 s on 16 vCPUs (Intel Xeon).", "Our DFT code, DD-RSH-CAM's screened stand-in single point with band energies (2 atoms, 7×7×7 k-mesh, bands at 1 k-point): 9 s on 16 vCPUs (Intel Xeon).", "Our DFT code, r²SCAN single point (2 atoms, 6×6×6 k-mesh): 3 s on 4 vCPUs (AMD EPYC).", "Our DFT code, HSE06 single point with band energies (2 atoms, 7×7×7 k-mesh, bands at 1 k-point): 8 s on 16 vCPUs (AMD EPYC).", "Our DFT code, r²SCAN single point with band energies (2 atoms, 7×7×7 k-mesh, bands at 4 k-points): 4 s on 4 vCPUs (AMD EPYC).", "Our DFT code, r²SCAN DFPT Γ-point phonons, permittivity and Born charges with their ground state (2 atoms, 8×8×8 k-mesh, further k-points of its own for the field's response): 16 s on 4 vCPUs (Intel Xeon).", "pydefect, finite-size charge corrections, 41 runs: 1 to 3 s each on 4 vCPUs (AMD EPYC), summing to 1.7 min.", "Its runs, timed or not, include those on the perfect crystal, and the semilocal search for the defect's structures."]}}